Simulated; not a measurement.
{"formula": "La2Ni9Al16", "space_group": "Immm", "property": "optical response and colour of a metal", "method": {"name": "r²SCAN", "program": "dft", "known_error": "In our tests on 21 metals, its reflectance near 633 nm missed the measured one by 4 percentage points in the median, but by 19 to 28 in copper, TiN and AuAl₂, and in an earlier test by 38 in VN."}, "notes": ["The spectrum is that of independent particles, without local fields or spin–orbit coupling. The free electrons' damping isn't calculated, but taken as 0.1 eV. The transitions between bands are smeared by 0.1 eV, and their lifetimes, which would smooth peaks and dips, are left out.", "A reflectance is a flat surface's at normal incidence, and the colour is that of its mirror reflection in daylight. They and ε are means over polarisations. The film is free-standing and has that mean ε, and the sunlight is AM1.5G. The sphere is far smaller than the wavelength, and a value for a range is a mean over photon energy.", "r²SCAN misplaces the f levels of La, so the transitions from or to them are unreliable.", "The lowest plasmon is taken as the first energy at which ε₁ rises through zero with an ε₂ under 2, or under 5 if that zero is sharp. The strongest peak of energy loss can lie far higher. Over 8 eV ε₁ often grazes zero, so the plasmon can be many eV wide, and another zero could have counted. Its energy hasn't been tested against measurement."], "structure": {"cell": {"a": 4.037, "b": 11.256, "c": 17.674}, "sites": [["La", "4i", 0, 0, 0.2284], ["Ni", "2a", 0, 0, 0], ["Ni", "4h", 0, 0.2734, 0.5], ["Ni", "4j", 0.5, 0, 0.3795], ["Ni", "8l", 0, 0.3121, 0.3428], ["Al", "4g", 0, 0.3829, 0], ["Al", "4j", 0.5, 0, 0.0812], ["Al", "8l", 0, 0.1213, 0.3968], ["Al", "8l", 0, 0.1719, 0.0795], ["Al", "8l", 0, 0.303, 0.2045]], "relaxed_in": "r²SCAN", "starting_structure": "a guess, made by putting other elements into a known structure and scaling its cell"}, "values": {"unscreened_plasma_energy_of_free_electrons_eV": 4.02, "least_unscreened_plasma_energy_over_polarisations_eV": 2.36, "polarisation_of_plasmon_and_onset": "along a", "lowest_plasmon_eV": 15.67, "interband_onset_eV": null, "reflectance_percent": {"450 nm": 51, "550 nm": 50, "633 nm": 51, "650 nm": 51}, "permittivity_at_633_nm": {"ε1": 1.3, "ε2": 19}, "interband_ε2": {"0.5 eV": 68, "0.75 eV": 48, "1 eV": 32, "1.25 eV": 24, "1.5 eV": 21, "2 eV": 18, "3 eV": 17, "5 eV": 9.7}, "colour_CIELAB": {"L*": 76, "a*": 1, "b*": 0, "C*": 1}, "sunlight_absorbed_by_an_opaque_piece_percent": 41, "daylight_through_a_10_nm_film_percent": 25, "width_of_hyperbolic_range_eV": 0.0, "absorption_of_a_small_sphere_in_water_um2_per_um3": {"400 to 700 nm": 14, "700 to 1350 nm": 5.9}, "mean_interband_ε2_from_800_to_2500_nm": 36}, "ground_state": {"method": "r²SCAN", "program": "dft", "energy_above_hull_meV_per_atom": 33, "magnetic_order": "none"}, "notes_on_the_results": {"notes": ["The free electrons' plasma energy is 4.02 eV (5.6 along a, 3.3 along b and 2.4 along c). The plasmon is given for light polarised along a, where the crystal conducts best. That polarisation's ε₁ first rises through zero at 1.86 eV, but with an ε₂ of 14 that is too damped to count as a plasmon. The lowest zero that is sharp, or has little loss, is the plasmon at 15.67 eV.", "For light polarised along a, the ε₂ of the transitions between bands is already over 1 at 0.3 eV, the lowest energy that is looked at, so no onset is given. A clear window, in which it stays under 1 just above the plasmon, is looked for only where the plasmon lies under 5 eV.", "At 633 nm, by axis, ε is 1.3 + 14i along a, −2.8 + 22i along b and 5.3 + 20i along c. Depending on the polarisation, it reflects 46% along a, 58% along b and 50% along c, a contrast of 12 points.", "The absorption of a small sphere of it in water has no strong, clear peak between 0.5 and 5 eV, but rises to 55 μm² per μm³ by 5 eV. The sphere's plasmon needs ε₁ near −3.5 and a small ε₂.", "From 0.57 eV to 3.06 eV, ε₁ is negative for one polarisation and positive for another. But to count as hyperbolic it has to be larger in size than ε₂ in both, and no such range is 0.05 eV wide. Within that stretch it comes nearest at 0.72 eV, where ε is −57 + 43i along a, −30 + 73i along b and 8.5 + 46i along c."]}, "run_times": {"this_property": ["r²SCAN single point with independent-particle optics (27 atoms, 192 k-points, 96-point k-mesh for the optics, 310 bands, k·p interpolation between the k-points): 3.7 min on 16 vCPUs (Intel Xeon)."]}}